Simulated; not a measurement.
{"formula": "KCuScS3", "space_group": "P2_1/m", "property": "Bader charges", "method": {"name": "r²SCAN, with Bader's analysis of the density", "program": "our DFT code", "known_error": "In our tests on over 100 crystals, our DFT code's and VASP's mean charges of an element differed by 0.01 e in the median, and by about 0.3 e at most, in perchlorates, where our DFT code's match a calculation with all the electrons."}, "notes": ["Sites are numbered by element in the order of the structure's list, and are given only where an element's atoms differ by 0.05 e or more.", "A Bader charge is not an oxidation state: in a salt it's usually smaller, and in an alloy it also counts how the atoms share the space.", "Our own script averages the atoms' charges, and gives any maximum of the density on a bond between two like atoms of a non-metal or metalloid to those atoms.", "Electrons between the atoms, as in an electride, count as an atom's unless the density has a maximum there."], "structure": {"cell": {"a": 8.507, "b": 3.749, "c": 9.1, "beta": 110.28}, "sites": [["K", "2e", 0.2085, 0.25, 0.2372], ["Cu", "2e", 0.0834, 0.25, 0.6031], ["Sc", "2e", 0.6709, 0.25, 0.1395], ["S", "2e", 0.1212, 0.25, 0.8623], ["S", "2e", 0.5313, 0.25, 0.8427], ["S", "2e", 0.8005, 0.25, 0.4584]], "relaxed_in": "r²SCAN", "starting_structure": "a calculated one from the Alexandria database"}, "values": {"mean_charges_e": {"K": 0.83, "Cu": 0.58, "Sc": 1.86, "S": -1.09}, "charges_of_unlike_sites_e": {"S1": -1.16, "S2": -1.26, "S3": -0.86}, "mean_basin_volumes_Å3": {"K": 20.8, "Cu": 12.1, "Sc": 10.1, "S": 29.7}}, "ground_state": {"method": "r²SCAN", "program": "our DFT code", "energy_above_hull_meV_per_atom": 48, "magnetic_order": "none"}, "notes_on_the_results": {"notes": ["The basins leave out 3% of the cell, where the density is under 0.001 electrons per bohr³."]}, "run_times": {"this_property": ["Our DFT code, r²SCAN single point with Bader charges (12 atoms, 330 k-points): 21 s on 16 vCPUs (Intel Xeon)."]}}